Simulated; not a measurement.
{"formula": "Ba3Au2Zn3", "space_group": "Cmcm", "property": "optical response and colour of a metal", "method": {"name": "r²SCAN", "program": "dft", "known_error": "In our tests on 21 metals, its reflectance near 633 nm missed the measured one by 4 percentage points in the median, but by 19 to 28 in copper, TiN and AuAl₂, and in an earlier test by 38 in VN."}, "notes": ["The spectrum is that of independent particles, without local fields or spin–orbit coupling. The free electrons' damping isn't calculated, but taken as 0.1 eV. The transitions between bands are smeared by 0.1 eV, and their lifetimes, which would smooth peaks and dips, are left out.", "A reflectance is a flat surface's at normal incidence, and the colour is that of its mirror reflection in daylight. They and ε are means over polarisations. The film is free-standing and has that mean ε, and the sunlight is AM1.5G. The sphere is far smaller than the wavelength, and a value for a range is a mean over photon energy.", "r²SCAN puts the filled d bands of Au too high, so any transitions from them begin too low, in a true metal by some tenths of an eV.", "The lowest plasmon is taken as the first energy at which ε₁ rises through zero with an ε₂ under 2, or under 5 if that zero is sharp. The strongest peak of energy loss can lie far higher."], "values": {"unscreened_plasma_energy_of_free_electrons_eV": 2.71, "least_unscreened_plasma_energy_over_polarisations_eV": 1.99, "polarisation_of_plasmon_and_onset": "along a", "lowest_plasmon_eV": 7.82, "interband_onset_eV": null, "reflectance_percent": {"450 nm": 51, "550 nm": 61, "633 nm": 65, "650 nm": 66}, "permittivity_at_633_nm": {"ε1": -9.0, "ε2": 10}, "interband_ε2": {"0.5 eV": 83, "0.75 eV": 51, "1 eV": 38, "1.25 eV": 27, "1.5 eV": 18, "2 eV": 9.6, "3 eV": 4.7, "5 eV": 4.8}, "plasmonic_quality_−ε1/ε2_at_633_nm": 0.89, "colour_CIELAB": {"L*": 82, "a*": 0, "b*": 9, "C*": 9}, "sunlight_absorbed_by_an_opaque_piece_percent": 35, "daylight_through_a_10_nm_film_percent": 43, "width_of_hyperbolic_range_eV": 0.0, "absorption_of_a_small_sphere_in_water_um2_per_um3": {"400 to 700 nm": 38, "700 to 1350 nm": 5.6}, "mean_interband_ε2_from_800_to_2500_nm": 40}, "structure": {"cell": {"a": 4.604, "b": 12.019, "c": 17.307}, "sites": [["Ba", "4c", 0, 0.0706, 0.25], ["Ba", "8f", 0, 0.3583, 0.0914], ["Au", "8f", 0, 0.351, 0.6157], ["Zn", "4c", 0, 0.7734, 0.25], ["Zn", "8f", 0, 0.0754, 0.0539]], "relaxed_in": "r²SCAN", "starting_structure": "a calculated one from the Alexandria database"}, "ground_state": {"method": "r²SCAN", "program": "dft", "energy_above_hull_meV_per_atom": 36, "magnetic_order": "none"}, "notes_on_the_results": {"notes": ["The free electrons' plasma energy is 2.71 eV (3.1 along a, 2.0 along b and 3.0 along c). The plasmon is given for light polarised along a, where the crystal conducts best. That polarisation's ε₁ first rises through zero at 4.43 eV, but with an ε₂ of 3.1 that is too damped to count as a plasmon. With such a loss a zero counts only if its width is under a fifth of its energy, and this one's width is 1.88 eV. The lowest zero that is sharp, or has little loss, is the plasmon at 7.82 eV. By axis, the lowest plasmons are: 7.82 eV (a zero at 4.43 eV is too damped) along a, 7.34 eV (a zero at 0.28 eV is too damped) along b and 7.87 eV (a zero at 3.39 eV is too damped) along c.", "Up to 8 eV, the mean ε₂ of the transitions between bands has a local peak of 4.8 at 5.0 eV. For light polarised along a, the ε₂ of the transitions between bands is already over 1 at 0.3 eV, the lowest energy that is looked at, so no onset is given. A clear window, in which it stays under 1 just above the plasmon, is looked for only where the plasmon lies under 5 eV.", "At 633 nm, depending on the polarisation, it reflects 69% along a, 60% along b and 66% along c, a contrast of 9 points.", "Between 0.5 and 5 eV, a small sphere of it in water absorbs with its most prominent peak at 3.23 eV, where its cross-section for each volume is 77 μm² per μm³ and ε is −3.4 + 3.4i for the polarisation that absorbs most. The sphere's plasmon needs ε₁ near −3.5 and a small ε₂.", "From 3.74 eV to 4.43 eV, ε₁ is negative for one polarisation and positive for another, and that is the widest of several such stretches. But to count as hyperbolic it has to be larger in size than ε₂ in both, and no such range is 0.05 eV wide. Within that stretch it comes nearest at 4.20 eV, where ε is −0.70 + 3.3i along a, 0.68 + 3.1i along b and −0.08 + 3.6i along c."]}, "run_times": {"this_property": ["r²SCAN single point with independent-particle optics (16 atoms, 180 k-points, 265 bands, k·p interpolation between the k-points): 89 s on 16 vCPUs (AMD EPYC)."]}}